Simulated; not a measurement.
{"formula": "Pt2IrO6", "space_group": "C2/m", "property": "lattice thermal conductivity", "of": {"temperature_K": 600}, "method": {"name": "the phonons' Boltzmann equation with three-phonon, four-phonon and isotope scattering but none by spins, and wave-like tunnelling between branches, on forces from r²SCAN+rVV10", "program": "The DFT code, phono3py 4.13 and FourPhonon 1.3, with our own scripts for the force constants", "known_error": "In our test of r²SCAN+rVV10 near 300 K on 14 crystals of layers or chains, and none of molecules, it was typically a factor of 1.4 from the measured value, and mostly too high. None of those was a metal or a magnet, or held hydrogen."}, "notes": ["The conductivity is a mean over directions, for the perfect lattice as it is at 0 K, whether or not that survives to this temperature.", "The force constants were fitted to the forces in 76 randomly displaced supercells, with Born charges found by perturbation theory with PBEsol+U, on the crystal as relaxed in that, with a U of 2.5 eV on Ir.", "Across weak bonds the value is the least sure: in three layered crystals, other random supercells moved it by 11 to 24%, and the ratio of the best direction to the worst by up to 37%.", "The strongest bonds set the cubic forces' share, which says little of a loosely held atom.", "The carriers' medians are weighted by the heat that each mode carries, and that of the free path needn't be the product of the other two. These medians follow whichever modes still carry the heat, so more scattering can raise them.", "The carriers' speed along a direction is only its part that way, and the figures that name no direction are of the mean.", "Branches are counted from the lowest at each wavevector.", "The phonons' mesh has 810 wavevectors, and a listed mode's share of the heat is that of all its equivalent wavevectors together. The modes nearest Γ also stand for the longer waves that the mesh misses, so their shares, and those of the lowest frequencies, depend on the mesh.", "Tunnelling between branches is in the conductivity, and is left out of the shares of the heat and of the medians.", "The grains' walls are taken to scatter every phonon. The values by axis within one grain include tunnelling.", "The crystal is taken as perfectly ordered, and any mixing of its elements on one kind of site, as in a solid solution, would usually lower the conductivity, and greatly if their masses differ widely.", "The heat capacity and the diffusivity too are the vibrations' alone.", "Wavevectors q are in the reciprocal axes of the conventional cell.", "The values leave out spin–orbit coupling.", "The remaining notes are on the crystal's structure and ground state.", "Without a U, the gap in r²SCAN+rVV10 of a compound with moments on an open d shell can be several times too narrow.", "The magnetic orders were compared without spin–orbit coupling, which is strong on Ir, and can change which is lowest.", "r²SCAN+rVV10 can choose the wrong magnetic order, or give one to a crystal that really has none."], "caution": "Some of these results are doubtful; see the notes after them.", "structure": {"cell": {"a": 12.283, "b": 3.119, "c": 5.494, "beta": 91.63}, "sites": [["Pt", "4i", 0.3332, 0, 0.6662], ["Ir", "2a", 0, 0, 0], ["O", "4i", 0.1602, 0, 0.0993], ["O", "4i", 0.1722, 0, 0.5703], ["O", "4i", 0.492, 0, 0.7689]], "relaxed_in": "r²SCAN+rVV10", "starting_structure": "a calculated one from the Alexandria database"}, "values": {"conductivity_W_per_m_K": 46, "conductivity_by_axis_W_per_m_K": {"a": 42, "b": 60, "c": 33}, "principal_conductivities_W_per_m_K": [2.0, 60, 75], "isotopically_pure_conductivity_W_per_m_K": 46, "conductivity_in_100_nm_grains_W_per_m_K": 28, "conductivity_by_axis_within_one_100_nm_grain_W_per_m_K": {"a": 23, "b": 40, "c": 18}, "frequency_below_which_heat_is_carried_in_100_nm_grains_cm-1": {"50%": 134, "90%": 223}, "percent_of_heat_by_the_lowest_three_branches_in_100_nm_grains": 33, "lattice_thermal_diffusivity_mm2_per_s": 14, "isochoric_heat_capacity_MJ_per_m3_K": 3.22, "heat_carriers": {"median_free_path_nm": 58, "median_speed_km_per_s": 3.9, "median_lifetime_ps": 14, "percent_of_heat_capacity_that_carries_half_the_heat": 4.6}, "heat_carriers_along_the_best_direction": {"median_speed_km_per_s": 3.7, "median_lifetime_ps": 16, "percent_of_heat_capacity_that_carries_half_the_heat": 2.2}, "heat_carriers_along_the_worst_direction": {"median_speed_km_per_s": 1.0, "median_lifetime_ps": 28, "percent_of_heat_capacity_that_carries_half_the_heat": 0.32}, "frequency_below_which_heat_is_carried_cm-1": {"50%": 121, "90%": 210}, "percent_of_heat_by_frequency_cm-1": {"0 to 25": 2, "25 to 50": 12, "50 to 75": 12, "75 to 100": 13, "100 to 125": 13, "125 to 150": 13, "150 to 175": 12, "175 to 200": 10, "200 to 225": 7, "225 to 250": 3, "over 250": 4}, "percent_of_heat_by_branch": {"1": 8, "2": 14, "3": 17, "4": 13, "5": 12, "6": 13, "7 to 27": 22}, "modes_that_carry_the_most_heat": [{"branch": 3, "at": "q = (0, 0, 1/9)", "equivalent_wavevectors": 2, "frequency_cm-1": 29, "speed_km_per_s": 5.9, "lifetime_ps": 170, "percent_of_heat": 2.1}, {"branch": 3, "at": "q = (1/3, 0, 0)", "equivalent_wavevectors": 2, "frequency_cm-1": 43, "speed_km_per_s": 5.9, "lifetime_ps": 85, "percent_of_heat": 1.6}, {"branch": 3, "at": "q = (1/3, 1/15, 0)", "equivalent_wavevectors": 4, "frequency_cm-1": 60, "speed_km_per_s": 5.9, "lifetime_ps": 32, "percent_of_heat": 0.9}, {"branch": 2, "at": "q = (0, 1/15, 0)", "equivalent_wavevectors": 2, "frequency_cm-1": 26, "speed_km_per_s": 3.7, "lifetime_ps": 130, "percent_of_heat": 0.7}, {"branch": 3, "at": "q = (0, 1/15, 1/9)", "equivalent_wavevectors": 4, "frequency_cm-1": 51, "speed_km_per_s": 5.9, "lifetime_ps": 26, "percent_of_heat": 0.6}, {"branch": 2, "at": "q = (1/3, 0, 0)", "equivalent_wavevectors": 2, "frequency_cm-1": 26, "speed_km_per_s": 3.4, "lifetime_ps": 99, "percent_of_heat": 0.6}, {"branch": 4, "at": "q = (1/3, 1/15, 1/9)", "equivalent_wavevectors": 4, "frequency_cm-1": 82, "speed_km_per_s": 6.1, "lifetime_ps": 25, "percent_of_heat": 0.6}, {"branch": 2, "at": "q = (0, 0, 1/9)", "equivalent_wavevectors": 2, "frequency_cm-1": 16, "speed_km_per_s": 3.3, "lifetime_ps": 150, "percent_of_heat": 0.6}], "heat_capacity_weighted_anharmonic_linewidth_percent_of_frequency": 0.67, "cubic_forces_at_classical_thermal_displacements_percent_of_harmonic": 17, "four_phonon_percent_of_heat_carrying_phonons_scattering": 11, "tunnelling_percent_of_conductivity": 1}, "ground_state": {"method": "r²SCAN+rVV10", "program": "dft", "energy_above_hull_meV_per_atom": 161, "magnetic_order": "antiferromagnetic"}, "notes_on_the_results": {"notes": ["Those differ slightly, which adds to the error of any difference between the runs, and can by itself fail a check.", "The direction of the lowest principal value lies 41° from c.", "The forces are those of the antiferromagnetic state that was calculated, at 0 K. Its spins then have less symmetry than the crystal, so the fit averages the force constants over their domains, and misses the harmonic forces by 2.4%. Heat that the spins carry is left out, and so is their scattering of phonons. That scattering would lower the lattice's part, above all where the spins are disordered. In our test at 300 K, MnF₂, MnO and MnTe, and NiO and Fe₂O₃ with a U, came out at 0.7 to 1.4 times their measured conductivities, but Cr₂O₃ at 3.4 times.", "The conductivity would be 15% higher without four-phonon scattering, and 6% lower in the relaxation-time approximation.", "Our own correction for the longest sound waves, which phono3py's mesh samples poorly, gives 5% of the conductivity.", "By the fitted force constants, the lowest optical mode at Γ is 95 cm⁻¹, with 59% of its kinetic energy on Ir, 29% on Pt and 13% on O; and the lowest mode of the waves that double the cell, at q = (1, 0, 1/2), is 33 cm⁻¹, moving the atoms mostly along b, with 59% of its kinetic energy on Pt, 28% on Ir and 14% on O. Under 40 cm⁻¹ the fit can be off by tens of cm⁻¹, and can hide a weak instability. A mode can be low because its atoms are heavy, so these shares needn't show which atom is held most loosely.", "A separate calculation of its harmonic spectrum, by frozen waves, found no imaginary mode at its own wavevectors."]}, "run_times": {"this_property": ["Drawing of randomly displaced supercells: 2 s on 4 vCPUs (Intel Xeon).", "r²SCAN+rVV10 single point, 81 runs (spin-polarised): from 35 s (54 atoms, 36 k-points) to 5.8 min (90 atoms, 48 k-points) on 16 vCPUs, summing to 2.3 h.", "r²SCAN+rVV10 single point (54 atoms, 24 k-points, spin-polarised): 4.8 min on 16 vCPUs (AMD EPYC).", "PBEsol+U single point, 10 runs (18 atoms, spin-polarised): from 17 s (3×3×3 k-mesh, light settings) to 34 s (48 k-points) on 4 vCPUs (Intel Xeon), summing to 4.2 min.", "PBEsol+U single point (18 atoms, 192 k-points, spin-polarised): 13 s on 16 vCPUs (AMD EPYC).", "PBEsol+U search for the lowest filling of the orbitals, 2 runs (18 atoms, spin-polarised, light settings): 24 s (12 k-points) and 39 s (18 k-points) on 4 vCPUs (Intel Xeon).", "PBEsol+U relaxation, 3 runs (18 atoms, spin-polarised): from 20 s (180 k-points, 2 steps) to 29 s (100 k-points, 2 steps) on 16 vCPUs, summing to 70 s.", "PBEsol+U single point with band energies, 3 runs (18 atoms, 180 k-points, spin-polarised): from 16 s (bands at 30 k-points) to 59 s (bands at 302 k-points) on 16 vCPUs, summing to 96 s.", "PBEsol+U DFPT permittivity and Born charges with their ground state (18 atoms, 180 k-points, further k-points of its own for the field's response, spin-polarised): 4.5 min on 16 vCPUs (AMD EPYC).", "phono3py and FourPhonon, phonon Boltzmann transport with three-phonon scattering and randomly sampled four-phonon processes, after a fit of force constants to given forces (9 atoms, 810 three-phonon q-points): 4.0 min on 16 vCPUs (AMD EPYC).", "Together these used 42 vCPU-hours."]}}